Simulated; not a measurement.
{"formula": "SrZn2(AsO4)2", "space_group": "P2_1/c", "property": "point defect", "of": {"defect": "Al on Zn's site", "site": ["Zn", "4e", 0.0769, 0.6851, 0.0485]}, "method": {"name": "r²SCAN supercell at one k-point, searched from several starting structures in PBEsol, corrected for its size, and set against HSE06's band edges", "program": "VASP 6.6.1, with our DFT code for the band edges and the permittivity, and pydefect 0.10.1 for the correction", "known_error": "Twenty donors' levels were 0.15 eV from measured ones on average, but the seven deeper than 0.1 eV were 0.4 off and the worst 1.4; formation energies were 0.5 eV off for Schottky and Frenkel pairs, nearly all in halides, and a like calculation of neutral oxygen vacancies was 0.8 eV off."}, "notes": ["Charges from +1 to −1 were calculated, in a supercell of 104 atoms whose images lie 12.4 Å apart. There, at one mean-value k-point, away from Γ, VASP relaxed twelve defect structures with PBEsol, and then, with r²SCAN, the best at each charge that the defect held. A relaxation stops, often at its first step in the second functional, once it is predicted to gain under 4 meV more in the first or 8 meV in the second, and that gain is counted. One that runs out of steps may have up to 50 meV left. The size correction (after Kumagai and Oba) uses a static permittivity of 7.1 to 7.6 by axis. Of two sites it is on the one that is lowest at a charge of +1, by 0.03 eV in PBEsol. Its other charges were started only there, and on another site its levels may differ.", "The remaining notes are on the crystal's structure and ground state.", "The gap in r²SCAN is typically 20 to 30% too narrow, by our tests."], "caution": "Some of these results are doubtful; see the notes after them.", "values": {"host_band_gap_eV": 5.08, "stable_charges": null, "transition_levels": [{"charges": "+1/0", "above_valence_band_eV": null, "below_conduction_band_eV": null}, {"charges": "0/-1", "above_valence_band_eV": null, "below_conduction_band_eV": null}], "formation_energy_with_fermi_level_at_valence_band_top_eV": {"+1": -2.78, "0": null, "-1": 5.54}, "formation_energy_with_fermi_level_in_mid_gap_eV": -0.24, "growth_for_these_energies": {"favours_the_defect": "most", "chemical_potentials_from_elements_at_0_K_eV": {"Al": -5.82, "Zn": -1.83}, "in_equilibrium_with": ["solid Sr₃(AsO₄)₂ from the Materials Project", "solid As₂O₃ from the Materials Project", "solid ZnAl₂O₄ from the Materials Project", "solid SrAs₂O₆ from the Materials Project"]}, "unpaired_electrons": {"+1": 0, "0": 1, "-1": 0}}, "structure": {"cell": {"a": 8.597, "b": 9.753, "c": 9.278, "beta": 92.06}, "sites": [["Sr", "4e", 0.2487, 0.0834, 0.1149], ["Zn", "4e", 0.0769, 0.6851, 0.0485], ["Zn", "4e", 0.4276, 0.0735, 0.7217], ["As", "4e", 0.0595, 0.0827, 0.7512], ["As", "4e", 0.4503, 0.7033, 0.062], ["O", "4e", 0.0195, 0.0647, 0.312], ["O", "4e", 0.0607, 0.6255, 0.6151], ["O", "4e", 0.0693, 0.2002, 0.6189], ["O", "4e", 0.2382, 0.0664, 0.8324], ["O", "4e", 0.2832, 0.6322, 0.0002], ["O", "4e", 0.4164, 0.2056, 0.5677], ["O", "4e", 0.4283, 0.6331, 0.6186], ["O", "4e", 0.4746, 0.1037, 0.3025]], "relaxed_in": "r²SCAN", "starting_structure": "a measured one from the Crystallography Open Database"}, "ground_state": {"method": "r²SCAN", "program": "our DFT code", "energy_above_hull_meV_per_atom": 0, "magnetic_order": "none"}, "notes_on_the_results": {"notes": ["Aligned by the mean electrostatic potential, HSE06's valence-band top lies 0.89 eV below r²SCAN's, and its conduction-band bottom 0.43 eV above r²SCAN's, whose gap is 3.75 eV with the supercell's settings. Unless it is said below, a deep level stays put while those edges move, so its depth changes by that edge's shift.", "The charges' crossing (+1/−1) lies 4.16 eV above the valence-band top.", "At a charge of +1, it has 4 O at 1.76 to 1.78 Å, where Zn had 4 O at 1.92 to 1.97 Å. At a charge of −1, it has 5 O at 1.78 to 2.11 Å, where Zn had 4 O at 1.92 to 1.97 Å, and lies 0.7 Å off the site, and 2 O atoms have moved 1.0 Å off their sites. At a charge of 0 the defect has the localised electron. 28% of its orbital is on one As, with 61% in all on three O nearby. The As's 4 bonds to O, of 1.69 to 1.72 Å, lengthen by between 0.05 and 0.14 Å. The As moves 0.32 Å relative to those neighbours.", "The following capture's numbers are only for information, and aren't settled, since the energy of one of its two charges isn't. At a charge of 0 the defect can capture a hole from the valence-band top, which frees 3.89 eV. The atoms then move, by 5.3 amu^½ Å in mass-weighted distance, and give 2.43 eV to phonons, so the emission peaks at 1.46 eV. Of that relaxation, 0.35 eV is the correction for the cell's size, mostly for the ions' polarisation beyond it. The motion and its forces are only those within the cell. By the forces that set off that motion, the phonons' mean energy is 48 meV, and so the Huang–Rhys factor is 51. That makes the band 0.80 eV wide at half its height in the cold, and 0.94 eV at 300 K. The two states' parabolas cross 0.22 eV up, which is the classical barrier to capture without light. Any error in HSE06's gap passes into these energies.", "At a charge of −1 the extra electrons spread widely from each of the search's usual starting structures that settled in PBEsol, whose conduction band lies too low. So four distorted starting structures were relaxed again at a k-point where that band lies 0.46 eV higher. The lowest structure that kept those electrons localised was relaxed in r²SCAN at the usual k-point, and kept them there too.", "At a charge of 0 the electron is loosely trapped. In our tests such ones came out up to 1.1 eV deeper than in HSE06, so that charge's energy and levels aren't settled.", "These numbers aren't settled, and are only for information. The charges that came out stable are +1, 0 and −1. With the Fermi level at the valence-band top, the formation energy came out at 1.11 eV at a charge of 0. A localised carrier's energy is from an orbital of the distorted cell without it, and moves with its band edge from r²SCAN to HSE06. Counted from the valence-band top, the runs put the level (+1/0) at 3.89 eV and the level (0/−1) at 4.43 eV.", "O₂ is taken as no richer than at 1000 K and 1 bar, and all else is at 0 K. With the Fermi level less than 2.78 eV above the valence-band top its energy is below zero, so it would form until it had pushed the Fermi level back.", "Only the nearest neighbours are listed, so longer bonds may be left out. HSE06 often makes so wide a gap too narrow, by a few tenths of an eV or, in the widest, by over 2 eV, so levels may lie further from one edge or both than is given, and one just inside the true gap may be missed. The edges' error also passes into the formation energies of charged states, and of those with a shallow or localised carrier."]}, "run_times": {"this_property": ["Our DFT code, r²SCAN single point (52 atoms, 16 k-points): 14 s on 16 vCPUs (AMD EPYC).", "Our DFT code, HSE06 single point (52 atoms, 8 k-points): 3.6 min on 32 vCPUs (AMD EPYC).", "Our DFT code, r²SCAN single point with band energies (52 atoms, 36 k-points, bands at 4 k-points): 24 s on 16 vCPUs (AMD EPYC).", "Our DFT code, r²SCAN DFPT Γ-point phonons, permittivity and Born charges with their ground state (52 atoms, 16 k-points, further k-points of its own for the field's response): 5.8 min on 16 vCPUs (AMD EPYC).", "pydefect, finite-size charge corrections, 19 runs: 2 to 3 s each on 4 vCPUs, summing to 48 s.", "Its runs, timed or not, include those on the perfect crystal, and any on an element, but not those behind its hull of competing phases."]}}